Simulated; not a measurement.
{"formula": "CsGa3", "space_group": "I-4m2", "property": "Raman spectrum", "method": {"name": "harmonic modes at Γ, from force constants, Born charges and Raman tensors by perturbation theory in r²SCAN, with Placzek's formula for a powder's areas at 532 nm and 300 K, off resonance", "program": "The DFT code, with our own scripts for the modes, their symmetries and their areas", "known_error": "In our tests on 40 insulators, half of 110 measured Raman lines were met within 1.4%, and nine in ten within 7%."}, "notes": ["Strongest means of largest area. Widths aren't calculated, and a narrow line may stand taller.", "Polar modes are given at their transverse frequencies, with only the Raman area that is scattered within about 15 cm⁻¹ of those. Their longitudinal and oblique waves scatter at other frequencies, and are left out of the lines, the total and the shares.", "Stability away from Γ wasn't calculated."], "caution": "Some of these results are doubtful; see the notes after them.", "values": {"lines_allowed_by_symmetry": 22, "strongest_line_cm-1": null, "strongest_line_percent_of_area": null, "strongest_line_efficiency_1e-9_per_cm_per_sr": null, "total_efficiency_1e-9_per_cm_per_sr": null, "lines": [{"frequency_cm-1": 52, "symmetry": "E", "area_percent_of_strongest": null, "kinetic_energy_and_motion": "Cs 86%"}, {"frequency_cm-1": 64, "symmetry": "B2", "area_percent_of_strongest": null, "kinetic_energy_and_motion": "Cs 76%, Ga 24%"}, {"frequency_cm-1": 70, "symmetry": "E", "area_percent_of_strongest": null, "kinetic_energy_and_motion": "Cs 58%, Ga 42%"}, {"frequency_cm-1": 75, "symmetry": "E", "area_percent_of_strongest": null, "kinetic_energy_and_motion": "Ga 84%, Cs 16%"}, {"frequency_cm-1": 79, "symmetry": "E", "area_percent_of_strongest": null, "kinetic_energy_and_motion": "Ga 69%, Cs 31%"}, {"frequency_cm-1": 80, "symmetry": "A1", "area_percent_of_strongest": null, "kinetic_energy_and_motion": "Cs 95%"}, {"frequency_cm-1": 89, "symmetry": "E", "area_percent_of_strongest": null, "kinetic_energy_and_motion": "Ga 52%, Cs 48%"}, {"frequency_cm-1": 92, "symmetry": "B2", "area_percent_of_strongest": null, "kinetic_energy_and_motion": "Cs 83%, Ga 17%"}, {"frequency_cm-1": 96, "symmetry": "B1", "area_percent_of_strongest": null, "kinetic_energy_and_motion": "Ga 100%"}, {"frequency_cm-1": 107, "symmetry": "A1", "area_percent_of_strongest": null, "kinetic_energy_and_motion": "Ga 96%"}, {"frequency_cm-1": 107, "symmetry": "E", "area_percent_of_strongest": null, "kinetic_energy_and_motion": "Ga 82%, Cs 18%"}, {"frequency_cm-1": 139, "symmetry": "E", "area_percent_of_strongest": null, "kinetic_energy_and_motion": "Ga 96%"}, {"frequency_cm-1": 146, "symmetry": "B1", "area_percent_of_strongest": null, "kinetic_energy_and_motion": "Ga 100%"}, {"frequency_cm-1": 146, "symmetry": "B2", "area_percent_of_strongest": null, "kinetic_energy_and_motion": "Ga 98%"}, {"frequency_cm-1": 150, "symmetry": "A1", "area_percent_of_strongest": null, "kinetic_energy_and_motion": "Ga 99%"}, {"frequency_cm-1": 160, "symmetry": "B2", "area_percent_of_strongest": null, "kinetic_energy_and_motion": "Ga 100%"}, {"frequency_cm-1": 172, "symmetry": "E", "area_percent_of_strongest": null, "kinetic_energy_and_motion": "Ga 100%"}, {"frequency_cm-1": 191, "symmetry": "B2", "area_percent_of_strongest": null, "kinetic_energy_and_motion": "Ga 99%"}, {"frequency_cm-1": 203, "symmetry": "E", "area_percent_of_strongest": null, "kinetic_energy_and_motion": "Ga 100%"}, {"frequency_cm-1": 220, "symmetry": "A1", "area_percent_of_strongest": null, "kinetic_energy_and_motion": "Ga 100%"}, {"frequency_cm-1": 237, "symmetry": "A1", "area_percent_of_strongest": null, "kinetic_energy_and_motion": "Ga 100%"}, {"frequency_cm-1": 247, "symmetry": "B2", "area_percent_of_strongest": null, "kinetic_energy_and_motion": "Ga 100%"}], "optical_modes_by_where_symmetry_allows_them": {"Raman": "5A1 + 2B1", "Raman and infrared": "6B2 + 9E", "neither Raman nor infrared": "2A2"}, "mean_electronic_permittivity": 28.14}, "structure": {"cell": {"a": 6.396, "c": 15.265}, "sites": [["Cs", "2a", 0, 0, 0], ["Cs", "4f", 0, 0.5, 0.1274], ["Ga", "2b", 0, 0, 0.5], ["Ga", "8i", 0.2091, 0, 0.2253], ["Ga", "8i", 0.3077, 0, 0.389]], "relaxed_in": "r²SCAN", "starting_structure": "a calculated one from the Materials Project"}, "ground_state": {"method": "r²SCAN", "program": "dft", "energy_above_hull_meV_per_atom": 0, "magnetic_order": "none"}, "notes_on_the_results": {"notes": ["In r²SCAN the least direct gap is only 0.53 eV, under our limit of 0.7 eV, below which a response of third order depends strongly on the gap, and may not be converged. So the lines' areas are unsettled, and nothing that rests on them counts as a value.", "By the unsettled areas, the line of largest area, at 150 cm⁻¹ and of symmetry A1, has an efficiency of 344289 × 10⁻⁹ per cm and steradian, and 29% of the area of all the transverse lines. Together, they have 1202001 × 10⁻⁹ per cm and steradian.", "In the vibration at 150 cm⁻¹, with the largest move of an atom taken as 0.1 Å, the first-order changes of length include −0.06 to +0.14 Å for Ga–Ga (2.46 to 2.83 Å long, and changing most at 2.67).", "For the three strongest lines by the unsettled areas, the sites with at least 15% of the kinetic energy are: Ga2 (59%) and Ga3 (40%) in the A1 line at 150 cm⁻¹; Ga1 (71%) and Ga2 (19%) in the B2 line at 146 cm⁻¹; Ga2 (54%) and Ga3 (42%) in the A1 line at 107 cm⁻¹. An element's sites are numbered in the structure's order.", "With a least direct gap of only 0.53 eV in r²SCAN, the Raman strengths are rough, and in our test a gap of 1.2 eV gave ZnO the wrong strongest line. They grow fast as a gap narrows, so any error in the gap shows in them, and a laser of 2.33 eV that is near the real gap, or above it, gives other strengths, by resonance.", "The remaining notes are on the crystal's structure and ground state.", "In r²SCAN, a gap as narrow as this crystal's is often half the real one, or less."]}, "run_times": {"this_property": ["r²SCAN DFPT Γ-point phonons, permittivity and Born charges with their ground state (12 atoms, 147 k-points, 588-point k-mesh for the density and further k-points of its own for the field's response): 4.2 min on 16 vCPUs (AMD EPYC).", "r²SCAN DFPT Raman tensors and χ⁽²⁾ with their ground state (12 atoms, 4×4×4 k-mesh, 11×11×11 k-mesh for the density and further k-points of its own for the field's response): 2.5 h on 16 vCPUs (Intel Xeon).", "Together these used 41 vCPU-hours."]}}